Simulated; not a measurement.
{"formula": "CdTeO3", "space_group": "Pnma", "property": "relaxed structure and ground state", "method": {"name": "vdW-DF3-opt2", "program": "VASP 6.6.1", "in_general": "The crystal is relaxed with density functional theory in VASP, a plane-wave PAW code, using vdW-DF3-opt2, a nonlocal van der Waals functional, with spin. DFT starts from a learned potential's guess (PET-MAD or PET-OMat) where that lies near the starting structure, and from the starting structure too where the guess goes far. A few collinear magnetic orders are tried wherever a moment survives, and the relaxation keeps the starting symmetry unless such an order lowers it. All this is at 0 K, for perfectly ordered crystals, without zero-point energy, spin–orbit coupling or a Hubbard U. VASP gives the energies, forces and stresses, and our own optimiser moves the atoms and the cell, with the stress corrected for the finite cutoff."}, "values": {"volume_Å3_per_atom": 14.88, "density_g_per_cm3": 6.43, "formation_energy_eV_per_atom": -1.236, "band_gap_eV": 2.59, "least_direct_gap_eV": 2.65, "magnetic_order": "none"}, "structure": {"cell": {"a": 7.406, "b": 14.505, "c": 11.082}, "sites": [["Cd", "8d", 0.0402, -0.0004, 0.2319], ["Cd", "8d", 0.2077, 0.132, 0.9822], ["Te", "4c", 0.202, 0.25, 0.2362], ["Te", "4c", 0.4245, 0.25, 0.733], ["Te", "8d", 0.1829, 0.0873, 0.5], ["O", "4c", 0.1645, 0.25, 0.8543], ["O", "4c", 0.3573, 0.25, 0.0994], ["O", "8d", 0.0046, 0.6487, 0.3354], ["O", "8d", 0.0572, 0.1523, 0.1738], ["O", "8d", 0.0918, 0.6032, 0.0812], ["O", "8d", 0.1313, 0.5223, 0.5912], ["O", "8d", 0.2294, 0.507, 0.8703]], "relaxed_in": "vdW-DF3-opt2", "starting_structure": "a measured one from the Crystallography Open Database", "before_relaxation": {"space_group": "Pnma", "cell": {"a": 7.458, "b": 14.522, "c": 11.046}, "sites": [["Cd", "8d", 0.0352, 0.0007, 0.2329], ["Cd", "8d", 0.2169, 0.133, 0.98], ["Te", "4c", 0.1909, 0.25, 0.2336], ["Te", "4c", 0.4254, 0.25, 0.7301], ["Te", "8d", 0.194, 0.085, 0.5002], ["O", "4c", 0.16, 0.25, 0.8448], ["O", "4c", 0.3478, 0.25, 0.0982], ["O", "8d", 0.0145, 0.6492, 0.3335], ["O", "8d", 0.0596, 0.1525, 0.1743], ["O", "8d", 0.0875, 0.5951, 0.074], ["O", "8d", 0.1376, 0.5192, 0.5932], ["O", "8d", 0.2314, 0.508, 0.8686]]}}, "measured": ["Measured at 293 K: a = 7.458 Å, b = 14.522 Å and c = 11.046 Å (Poupon et al., Dalton Transactions, 2017; COD 7041643). The relaxed volume is 0.5% smaller. In the measured cell, the relaxed fractional coordinates put every atom within 0.15 Å of its measured place. One Te atom's 3 nearest O in the measured crystal lie at a mean of 1.87 Å, and in the relaxed one the same atoms lie at a mean of 1.93 Å. Either the calculation or the measurement may be at fault, since published coordinates are often much less sure than the cell."], "notes_on_the_results": {"notes": ["Relaxed CdTeO₃: space group Pnma, 80 atoms in the primitive cell, 14.88 Å³ per atom, 6.43 g/cm³", "Neighbours: Cd1 has 7 O (6 at 2.27 to 2.45 and 1 at 2.91 Å). Cd2 has 7 O at 2.25 to 2.69 Å. Te1 has 3 O (1 at 1.90 and 2 at 1.91 Å) [TeO₃ trigonal pyramid]. Te2 and Te3 have 4 O (3 at 1.91 to 2.02 and 1 at 2.35 to 2.46 Å). O1 has 2 Te at 2.02 and 2.35 Å and 2 Cd at 2.25 Å. O2, O4 and O5 have 1 Te at 1.90 to 1.91 Å and 2 Cd at 2.27 to 2.42 Å. O3 has 2 Te at 1.93 and 2.46 Å and 2 Cd at 2.45 and 2.69 Å. O6 has 1 Te at 1.92 Å and 3 Cd (1 at 2.33, 1 at 2.36 and 1 at 2.91 Å). O7 has 1 Te at 1.96 Å and 3 Cd (2 at 2.30 and 1 at 2.37 Å). The shortest Cd–Cd distance is 3.42 Å.", "Formation energy: −1.236 eV per atom, from hcp Cd (space group P6_3/mmc), trigonal Te (space group P3_121) and O₂ molecules.", "Magnetism: no moments survive from a start with parallel spins.", "Band gap (vdW-DF3-opt2): 2.59 eV, indirect, from Γ to the zone-boundary point k = (0, 0.5, 0.5). The least direct gap is 2.65 eV, at the zone-boundary point k = (0, 0.5, 0.5). Here k is in the reciprocal axes of the conventional cell."]}, "run_times": {"this_calculation": ["The learned potential PET-MAD, first guess at the structure, which DFT may not use (80 atoms): 26 s on 4 vCPUs (AMD EPYC).", "VASP, vdW-DF3-opt2 single point, 2 runs (80 atoms): 13 min (4 k-points, spin-polarised, light settings) and 26 min (16 k-points) on 32 vCPUs (AMD EPYC).", "The learned potential PET-OMat, finite-difference Hessian to precondition DFT's relaxation (80 atoms): 25 s on 4 vCPUs (AMD EPYC).", "VASP, vdW-DF3-opt2 relaxation (80 atoms, 4 k-points, 4 steps): 31 min on 32 vCPUs (AMD EPYC).", "VASP, vdW-DF3-opt2 single point with band energies (80 atoms, 12 k-points, bands at 57 k-points): 81 min on 32 vCPUs (AMD EPYC).", "Together these used 80 vCPU-hours."]}}